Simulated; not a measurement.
{"formula": "Mg6Rh2Ag", "space_group": "P-3m1", "property": "plasma frequency and Fermi velocity", "method": {"name": "r²SCAN", "program": "The DFT code and BoltzTraP2 26.3.1", "known_error": "In our tests on 28 metals, its plasma frequencies missed the measured ones by 13% in the median and were mostly too high, most of all in the magnets Fe and FeSn, at 1.7 and 2.6 times the measured."}, "notes": ["BoltzTraP2 interpolated the bands from 429 irreducible k-points. The sums over the Fermi surface are at 300 K, without spin–orbit coupling. The plasma frequency is Drude's, unscreened. All electrons are taken to have one mean free path λ, which isn't calculated. Correlations that make electrons heavier are left out."], "values": {"plasma_frequency_eV": 5.51, "rms_fermi_velocity_1e5_m_per_s": 6.4, "resistivity_times_mean_free_path_1e-16_ohm_m2": 11.3, "lowest_plasma_frequency_eV": 5.24, "highest_plasma_frequency_eV": 5.64, "resistivity_times_mean_free_path_along_best_axis_1e-16_ohm_m2": 10.9, "resistivity_times_mean_free_path_along_worst_axis_1e-16_ohm_m2": 12.1}, "structure": {"cell": {"a": 4.576, "c": 8.531}, "sites": [["Mg", "2c", 0, 0, 0.3076], ["Mg", "2d", "1/3", "2/3", 0.0997], ["Mg", "2d", "1/3", "2/3", 0.4404], ["Rh", "2d", "1/3", "2/3", 0.7633], ["Ag", "1a", 0, 0, 0]], "relaxed_in": "r²SCAN", "starting_structure": "a calculated one from the Alexandria database"}, "ground_state": {"method": "r²SCAN", "program": "dft", "energy_above_hull_meV_per_atom": 46, "magnetic_order": "none"}, "notes_on_the_results": {"notes": ["The plasma frequency is 5.64 eV in the ab plane and 5.24 along c, with a root mean square of 5.51. On their own k-mesh, these sums have 0.49 states per eV and atom at the Fermi level.", "The resistivity times λ is 10.9 × 10⁻¹⁶ Ω m² in the ab plane and 12.1 along c, with a harmonic mean of 11.3."]}, "run_times": {"this_property": ["r²SCAN single point with band energies (9 atoms, 375 k-points, bands at 69 k-points): 15 s on 4 vCPUs (AMD EPYC).", "r²SCAN single point with band energies, 4 runs (9 atoms, 375 k-points): from 7 s (bands at 168 k-points) to 12 s (bands at 320 k-points) on 16 vCPUs (AMD EPYC), summing to 38 s.", "BoltzTraP2, band interpolation and Boltzmann transport, 3 runs (9 atoms, 6 bands): from 13 s (69 irreducible k-points) to 17 s (429 irreducible k-points) on 4 vCPUs (AMD EPYC), summing to 43 s.", "Together these used 14 vCPU-minutes."]}}